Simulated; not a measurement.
{"formula": "ScMgZn", "space_group": "P6_3/mmc", "property": "relaxed structure and formation energy", "method": {"name": "r²SCAN", "program": "dft", "known_error": "On alloys and other crystals with few anions or none in our tests, it missed measured formation enthalpies by 0.05 eV per atom and volumes by 1.5% on average. Its competing phases and elements may have used one too. Put on one zero, their energies agreed within 0.13 meV per atom in nine of ten, but about one magnetic run in fifty ended in another state."}, "notes": ["A learned potential took the relaxation's first steps, and DFT finished it. No distortion of lower symmetry was looked for, except any that an order of spins or orbitals brings, so the crystal may be unstable against one.", "The hull is built from a list of measured and predicted phases of these elements, in the same method. Most of those were relaxed by a learned potential and then loosely by DFT, which in a few left the potential's cell as it was.", "In our tests the cohesive energies of 22 transition metals missed by 0.4 eV per atom on average, and a compound carries its elements' errors in proportion.", "The states at the Fermi level are averaged over about 0.1 eV."], "caution": "Some of these results are doubtful; see the notes after them.", "structure": {"cell": {"a": 4.779, "c": 5.835}, "sites": [["Sc", "2c", "1/3", "2/3", 0.25], ["Mg", "2a", 0, 0, 0], ["Zn", "2d", "1/3", "2/3", 0.75]], "relaxed_in": "r²SCAN", "before_relaxation": {"source": "a calculated one from the Alexandria database", "space_group": "P6_3/mmc", "cell": {"a": 4.802, "c": 5.866}, "sites": [["Sc", "2c", "1/3", "2/3", 0.25], ["Mg", "2a", 0, 0, 0], ["Zn", "2d", "1/3", "2/3", 0.75]]}}, "values": {"formation_energy_eV_per_atom": -0.265, "energy_above_hull_meV_per_atom": 7, "cohesive_energy_eV_per_atom": 2.67, "band_gap_eV": 0.0, "states_at_fermi_level_per_eV_per_atom": 0.57, "unenhanced_sommerfeld_coefficient_mJ_per_K2_per_mol_of_atoms": 1.34, "density_g_per_cm3": 3.87, "volume_Å3_per_atom": 19.24, "magnetic_order": "none", "dimensions_of_bonding": 3, "is_polar": false, "nearest_neighbours_Å": {"Sc–Zn": 2.76, "Mg–Mg": 2.92}, "neighbours": {"Sc": "5 Zn (3 at 2.76 and 2 at 2.92 Å) and 6 Mg at 3.12 Å", "Mg": "2 Mg at 2.92 Å, 6 Sc at 3.12 Å and 6 Zn at 3.12 Å", "Zn": "5 Sc (3 at 2.76 and 2 at 2.92 Å) and 6 Mg at 3.12 Å"}, "lowest_mixture_of_other_formulas": [{"formula": "ScZn", "space_group": "Pm-3m", "share_of_atoms": 0.667, "formation_energy_eV_per_atom": -0.407, "structure_is_from": "the Materials Project"}, {"formula": "Mg", "share_of_atoms": 0.333}], "energy_above_that_mixture_meV_per_atom": 7}, "notes_on_the_results": {"notes": ["The formation energy is relative to hcp Sc (ferromagnetic in r²SCAN, unlike the real metal; the moments lower it by about 40 meV per atom), hcp Mg and hcp Zn.", "Learned potentials relaxed some other structures of this formula and put them higher, and DFT didn't calculate them, so one may still be lower. The nearest is in space group P-62m, and is estimated to lie about 25 meV per atom higher.", "The relaxed crystal is itself among the listed phases, one from Alexandria.", "No lower state came from starting with parallel or opposed spins."]}, "run_times": {"relaxation_and_ground_state": ["The learned potential PET-MAD, first guess at the structure, which DFT may not use (6 atoms): 13 s on 4 vCPUs (AMD EPYC).", "r²SCAN single point, 11 runs: from 3 s (6 atoms, 384 k-points, light settings) to 14 s (6 atoms, 384 k-points, spin-polarised, light settings) on 4 vCPUs, summing to 1.7 min.", "r²SCAN relaxation (6 atoms, 448 k-points, 5 steps): 5 s on 4 vCPUs (AMD EPYC 9R45).", "r²SCAN single point with band energies (6 atoms, 448 k-points, bands at 162 k-points): 8 s on 4 vCPUs (AMD EPYC 9R45).", "Together these used 8.5 vCPU-minutes."]}}